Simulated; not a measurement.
{"formula": "Sc2Se5O13", "space_group": "P-1", "property": "spin–orbit splittings at the band edges", "method": {"name": "r²SCAN with spin–orbit coupling", "program": "dft", "known_error": "In our tests on 11 semiconductors with no atom heavier than tellurium, r²SCAN's split-off energies were typically 5% under the measured ones (in Carrier and Wei, arXiv:cond-mat/0403409), while its gaps are usually too narrow, and its spin splittings have had only one test against measurement (Sakano et al., arXiv:1205.3005)."}, "notes": ["The bands, and so the gap, were made self-consistent with spin–orbit coupling, with no atom moved.", "The crystal has an inversion, which with time reversal keeps every level twofold, so no band's spins are split.", "Coordinates of k are in the reciprocal axes of the conventional cell.", "The remaining notes are on the crystal's structure and ground state.", "The gap in r²SCAN+rVV10 is typically 20 to 30% too narrow, by our tests."], "values": {"r²SCAN_gap_without_the_coupling_eV": 3.56, "r²SCAN_gap_with_the_coupling_eV": 3.55, "valence_top_at": "zone-boundary point k = (0.5, 0, 0)", "conduction_bottom_at": "near k = (0.42, 0.17, 0.08)", "valence_spin_splitting_meV": 0, "valence_spin_splitting_coefficient_α_eV_Å": 0, "conduction_spin_splitting_meV": 0, "conduction_spin_splitting_coefficient_α_eV_Å": 0}, "structure": {"cell": {"a": 6.5, "b": 8.195, "c": 10.257, "alpha": 89.05, "beta": 87.12, "gamma": 75.34}, "sites": [["Sc", "2i", 0.0046, 0.2555, 0.2574], ["Sc", "2i", 0.4467, 0.4703, 0.3129], ["Se", "2i", 0.1117, 0.3566, 0.6325], ["Se", "2i", 0.1686, 0.8081, 0.1475], ["Se", "2i", 0.2818, 0.3777, 0.0024], ["Se", "2i", 0.2897, 0.8692, 0.4961], ["Se", "2i", 0.4441, 0.9001, 0.7959], ["O", "2i", 0.0531, 0.3461, 0.0738], ["O", "2i", 0.0591, 0.8232, 0.5534], ["O", "2i", 0.069, 0.2571, 0.7851], ["O", "2i", 0.0856, 0.0125, 0.1822], ["O", "2i", 0.1246, 0.4982, 0.3779], ["O", "2i", 0.2352, 0.4937, 0.6973], ["O", "2i", 0.3092, 0.7476, 0.7881], ["O", "2i", 0.3307, 0.2195, 0.2795], ["O", "2i", 0.3412, 0.7377, 0.2653], ["O", "2i", 0.3452, 0.9883, 0.623], ["O", "2i", 0.3553, 0.4949, 0.1178], ["O", "2i", 0.4585, 0.1811, 0.0249], ["O", "2i", 0.4616, 0.6722, 0.5125]], "relaxed_in": "r²SCAN+rVV10", "starting_structure": "a guess, made by putting other elements into another crystal's structure, and relaxing or resizing it with learned potentials"}, "ground_state": {"method": "r²SCAN+rVV10", "program": "dft", "energy_above_hull_meV_per_atom": 0, "magnetic_order": "none"}, "notes_on_the_results": {"notes": ["Without the coupling, neither edge is a threefold level that lies clear of the other bands, so no split-off energy is given."]}, "run_times": {"this_property": ["r²SCAN single point, 2 runs (40 atoms): 11 s (18 k-points) and 25 s (80 k-points) on 16 vCPUs (AMD EPYC).", "r²SCAN single point with band energies, 3 runs (40 atoms, 18 k-points): from 11 s (bands at 15 k-points) to 43 s (bands at 111 k-points) on 16 vCPUs (AMD EPYC), summing to 74 s.", "r²SCAN+SOC single point with band energies (40 atoms, 18 k-points, with a search for the band edges over many further k-points): 48 s on 16 vCPUs (AMD EPYC).", "Together these used 42 vCPU-minutes."]}}